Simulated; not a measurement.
{"formula": "Y2FeAlO6", "space_group": "P2_1/c", "property": "band gap", "method": {"name": "HSE06, without phonons or spin–orbit coupling", "program": "dft", "known_error": "In our tests on 44 magnetic insulators of 3d metals, HSE06 missed the measured gap, mostly an edge of absorption, by 0.7 eV on average, and was usually too wide."}, "notes": ["Whether the gap is direct is judged in the zone of the magnetic cell, which is twice as large as the crystal's primitive cell and folds its bands.", "Excitations within a partly filled d shell can absorb light far below this gap.", "The remaining notes are on the crystal's structure and ground state.", "r²SCAN+U can choose the wrong magnetic order, or give one to a crystal that really has none."], "values": {"band_gap_eV": 3.83, "gap_type": "direct", "least_direct_gap_eV": 3.83, "sizes_of_the_largest_moments_within_atomic_spheres_μB": {"Fe": 4.03, "O": 0.11}}, "structure": {"cell": {"a": 5.236, "b": 5.484, "c": 9.151, "beta": 124.89}, "sites": [["Y", "4e", 0.2339, 0.0634, 0.7498], ["Fe", "2a", 0, 0, 0], ["Al", "2d", 0.5, 0, 0.5], ["O", "4e", 0.1544, 0.1923, 0.4491], ["O", "4e", 0.2566, 0.7065, 0.4466], ["O", "4e", 0.3578, 0.0323, 0.2576]], "relaxed_in": "r²SCAN+U (U = 2.5 eV on Fe)", "starting_structure": "a guess, made by putting other elements into another crystal's structure, and relaxing or resizing it with learned potentials"}, "ground_state": {"method": "r²SCAN+U", "program": "dft", "energy_above_hull_meV_per_atom": 16, "band_gap_eV": 2.77, "magnetic_order": "antiferromagnetic"}, "run_times": {"this_property": ["HSE06 single point (40 atoms, 16 k-points, spin-polarised): 54 s on 16 vCPUs (AMD EPYC)."]}}